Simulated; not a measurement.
{"material": "amorphous Zn₄₃Sn₄₀Hf₁₇ oxide", "nominal_atomic_percent": {"Hf": 6.61, "O": 61.09, "Sn": 15.56, "Zn": 16.73}, "how_its_cells_were_made": "The learned potential PET-MAD-S 1.6 cooled 6 melts of about 102 atoms (starting temperature 3100 to 3700 K) at 70 to 200 K/ps, with its pressure corrected to DFT's, to 45% of their starting temperature, and then to 300 K in a few ps. VASP, in r²SCAN+rVV10 without spin, then relaxed each glass's atoms and volume at 0 K. Springs kept the hot anions from pairing. So fast a quench leaves more disorder than a real glass has, and the composition may really crystallise or unmix.", "cell": "Number 6 of 6. One cell's values scatter about the glass's.", "atoms_in_the_cell": {"Hf": 6, "O": 61, "Sn": 16, "Zn": 17}, "structure": {"method": "A learned potential's quench, last relaxed in r²SCAN+rVV10 by our DFT code.", "cubic_cell_side_angstrom": 10.772, "positions_angstrom": {"Hf": [[1.46, 0.4, 5.64], [3.01, 3.73, 5.02], [0.79, 8.25, 8.29], [1.47, 0.56, 8.69], [9.82, 8.74, 4.05], [4.0, 9.39, 6.39]], "O": [[1.95, 5.28, 6.02], [7.61, 8.32, 0.66], [9.25, 6.64, 4.57], [10.31, 3.28, 4.9], [8.82, 1.3, 2.33], [8.99, 5.76, 10.19], [10.12, 9.18, 2.08], [2.92, 0.35, 7.2], [3.7, 0.52, 1.73], [0.67, 1.7, 2.33], [6.84, 0.51, 0.73], [0.85, 7.7, 3.87], [3.37, 1.67, 9.39], [2.05, 1.96, 4.62], [4.51, 6.1, 7.04], [0.74, 1.77, 7.05], [1.32, 4.6, 8.98], [0.89, 6.49, 1.3], [2.91, 4.09, 0.64], [2.19, 8.53, 6.71], [6.95, 5.62, 5.64], [6.61, 5.15, 1.47], [2.54, 8.49, 1.2], [9.03, 1.35, 8.08], [8.0, 9.37, 3.33], [6.36, 2.76, 6.89], [7.56, 7.27, 8.12], [8.35, 2.77, 10.74], [4.55, 4.81, 4.24], [5.09, 7.15, 10.44], [0.75, 1.7, 10.11], [9.27, 4.79, 2.68], [3.45, 3.48, 7.16], [4.58, 8.47, 8.22], [9.42, 0.19, 10.76], [6.39, 6.91, 3.36], [3.15, 10.29, 4.7], [8.64, 9.03, 5.84], [5.93, 1.58, 9.25], [10.5, 6.86, 7.35], [2.46, 6.92, 9.16], [5.99, 0.51, 3.91], [2.02, 9.58, 9.5], [3.95, 6.2, 1.83], [4.5, 2.17, 5.23], [1.67, 4.83, 3.53], [5.49, 2.8, 1.06], [6.92, 3.43, 3.58], [3.43, 7.39, 4.41], [7.78, 9.94, 8.86], [6.19, 4.86, 8.99], [5.61, 8.44, 5.65], [9.04, 4.26, 7.46], [5.41, 0.08, 6.92], [3.51, 3.0, 2.96], [4.81, 10.03, 10.24], [10.69, 10.53, 4.62], [0.19, 3.82, 0.8], [10.43, 8.19, 9.9], [8.46, 1.43, 5.42], [0.22, 10.06, 7.6]], "Sn": [[2.37, 7.04, 2.67], [5.19, 6.57, 4.98], [2.78, 5.31, 7.79], [10.11, 1.95, 0.79], [7.86, 1.04, 9.67], [9.68, 2.58, 6.66], [1.66, 3.39, 2.13], [7.68, 5.41, 3.64], [3.98, 0.98, 3.6], [3.58, 8.5, 10.23], [4.83, 1.09, 0.2], [4.75, 4.4, 2.01], [6.6, 2.08, 5.04], [5.72, 6.76, 8.58], [4.64, 1.84, 7.61], [8.32, 10.02, 1.48]], "Zn": [[6.22, 7.14, 1.35], [5.93, 9.87, 8.61], [2.11, 3.07, 9.93], [7.11, 4.48, 7.31], [0.56, 8.53, 0.78], [9.94, 1.58, 3.88], [9.94, 5.52, 1.05], [10.54, 5.09, 4.22], [7.44, 4.56, 10.48], [8.61, 7.09, 6.44], [1.87, 5.68, 10.66], [10.08, 5.38, 8.62], [7.25, 2.35, 1.84], [8.51, 7.82, 9.8], [6.89, 9.62, 4.82], [1.71, 7.14, 5.49], [8.95, 10.26, 7.28]]}}, "density": {"method": "The volume that VASP's r²SCAN+rVV10 gave after the learned potential's quench.", "known_error": "It was 4% from the measured density (root mean square) in 45 oxide glasses and dense films.", "g_per_cm3": 6.72}, "thermal_conductivity": {"method": "Calculated by the harmonic theory of Allen and Feldman, in r²SCAN+rVV10 without spin, by our plane-wave PAW DFT code. That relaxed the cell's atoms again at its volume, to 0.003 eV/Å, and found its force constants by perturbation theory, at 500 eV and Γ. They were interpolated to 4×4×4 wavevectors, with the long-ranged forces of the Born charges. A mode's diffusivity sums its couplings to the others by the heat flux, and we gave that sum's delta function a Gaussian's standard deviation of 1 meV, which is four spacings of the lower half of the modes. The modes have Bose–Einstein statistics, and the structure is frozen at every temperature. Anharmonicity, the long free paths of sound waves, any electrons' heat and a film's interfaces are left out.", "known_error": "It usually reads low, and it failed its check on films. For about 55 bulk oxide glasses at room temperature, it gave a median 0.8 of the measured value, and 0.65 to 1.1 for eight in ten. About a quarter of those were measured as diffusivities, which we multiplied by our own heat capacities. For 19 oxide and nitride films the median was 0.8 too, but that range was 0.5 to 1.6, and it predicted the changes between one laboratory's films no better than assuming none. In–Zn and In–Ga–Zn oxides read 0.45 to 0.75, and no oxide of Hf or Zr could be checked. Other temperatures are nearly unchecked, and the cold values can be much lower still, as Si₃N₄'s was at 100 K.", "at_300_k_w_per_m_k": 0.77, "along_x_y_and_z_at_300_k_w_per_m_k": [0.772, 0.725, 0.813], "by_temperature_w_per_m_k": {"100 K": 0.425, "150 K": 0.56, "200 K": 0.656, "250 K": 0.723, "300 K": 0.77, "400 K": 0.828, "500 K": 0.859, "600 K": 0.878}}, "dielectric_response": {"method": "Perturbation theory in r²SCAN+rVV10 by our DFT code, on a shifted 2×2×2 mesh, with the ions' part from the harmonic modes at Γ. One soft mode can dominate that part in a cell.", "known_error": "These weren't themselves checked against measurements. In 356 oxide cells both constants were a median 2% above those of a method in VASP, whose static constant erred by about 25% against measured oxides. That one was 1.6 to 1.8 times too high for five of nine films with much La or Zr, and only 0.4 to 0.6 of the four highest measured constants, those of Nb₂O₅, SrTa₂O₆, LaLuO₃ and a bismuth borate.", "electronic_dielectric_constant": 4.23, "static_dielectric_constant": 15.8, "mean_born_charges_e": {"Hf": 4.83, "O": -2.13, "Sn": 3.98, "Zn": 2.19}}, "notes_on_the_results": {"remarks": ["1 of the 6 melts showed Bragg peaks at first, and ended amorphous only when cooled again, faster."]}, "run_times": ["r²SCAN+rVV10 relaxation, perturbation theory with a field and Allen–Feldman sums in our DFT code (100 atoms): 644 s on 16 vCPUs (AMD EPYC)."]}